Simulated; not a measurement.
{"formula": "ReCl3", "space_group": "R-3m", "property": "an error bar on a formation energy", "method": {"name": "BEEF-vdW's ensemble, starting from the crystal as relaxed in r²SCAN+rVV10", "program": "VASP 6.6.1", "settings": {"compare": "elements"}, "run_in": "BEEF-vdW", "as_run": ["Energies in BEEF-vdW, by VASP. Each spread is one standard deviation over its ensemble of functionals, with the structures and densities held.", "The crystal was relaxed again in BEEF-vdW, without spin, as its ground state had no moments, and its volume grew by 9.5%."], "by_quantity": ["formation energy: BEEF-vdW, with its ensemble's spread"], "in_general": "The crystal, its elements and competing phases are relaxed in BEEF-vdW, which has an ensemble of variants (Wellendorff et al., 2012). All variants are GGAs with the same dispersion, so their spread misses shared errors. Of our 124 nonmagnetic compounds, 65% had a measured enthalpy within one spread. BEEF-vdW's formation enthalpies averaged 0.18 eV per atom too shallow for insulators, 0.12 for carbides, nitrides and borides, and about right for intermetallics. VASP gives the energies, their parts, forces and stresses, and ASE makes the ensemble's members from the parts. Our own scripts step the structures to their minima, take differences between phases, and work out the members' spread and shares."}, "notes": ["Energies in BEEF-vdW, by VASP. Each spread is one standard deviation over its ensemble of functionals, with the structures and densities held.", "It wasn't set against any competing phase."], "caution": "Some of these results are doubtful; see the notes after them.", "values": {"formation_energy_in_BEEF-vdW_in_eV_per_atom": "-0.771 (relaxed again to a volume 10% larger than its ground state's)", "spread_of_the_formation_energy_over_BEEF-vdW's_ensemble_in_eV_per_atom": "0.181 (relaxed again to a volume 10% larger than its ground state's)"}, "structure": {"cell": {"a": 10.215, "c": 20.3}, "sites": [["Re", "18h", 0.0787, 0.9213, 0.2742], ["Cl", "18h", 0.1059, 0.8941, 0.1657], ["Cl", "18h", 0.1059, 0.8941, 0.3887], ["Cl", "18h", 0.1569, 0.8431, 0.7235]], "relaxed_in": "r²SCAN+rVV10", "starting_structure": "a measured one from the Crystallography Open Database"}, "notes_on_the_results": {"notes": ["The crystal was relaxed again in BEEF-vdW, without spin, as its ground state had no moments, and its volume grew by 9.5%.", "Formation energy: −0.771 eV per atom, with a spread of 0.181, from hcp Re (space group P6_3/mmc) and Cl₂ molecules.", "In BEEF-vdW the crystal relaxed again to a volume 10% larger than its ground state's. So a difference from a value for the ground state's structure may be partly the structure's."], "on_the_method": {"uncertainty_of_the_calculation": {"formation energy": "0.18 eV per atom"}}}, "run_times": {"this_calculation": ["VASP, BEEF-vdW single point (24 atoms, 9 k-points, light settings): 37 s on 32 vCPUs (Intel Xeon).", "The learned potential PET-OMat, finite-difference Hessian to precondition DFT's relaxation, 2 runs (24 atoms): 10 to 11 s each on 4 vCPUs (AMD EPYC).", "VASP, BEEF-vdW relaxation, 2 runs (24 atoms): 6.0 min (50 k-points, 3 steps) and 14 min (3×3×3 k-mesh, 6 steps) on 32 vCPUs.", "VASP, BEEF-vdW single point with its error ensemble (24 atoms, 50 k-points): 2.7 min on 32 vCPUs (Intel Xeon).", "VASP, BEEF-vdW single point with its error ensemble, 2 runs (2 atoms): 24 s (4,332 k-points) and 2.6 min (1 k-point) on 16 vCPUs (Intel Xeon).", "Together these used 13 vCPU-hours."]}}